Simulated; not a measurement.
{"formula": "Rb2Mn3O4", "space_group": "C2/c", "property": "orbital make-up of the electronic states", "method": {"name": "r²SCAN+U (U = 1.7 eV on Mn), with Löwdin's projections of the states", "program": "our DFT code", "known_error": "In our tests on eleven compounds of Cr to Ni, VASP's U, which acts on other orbitals than our DFT code's, gave the d states 1 to 9 points more of the valence edge, in one made the lowest empty state another band's, and moved the d states' centre up by up to 0.4 eV and the anion's p down by up to 0.6 in the five where those were compared, while another choice of orbitals often changes a share by 10 to 60% of itself."}, "notes": ["Our DFT code projects the states on free atoms' orbitals, made orthogonal by Löwdin's method, and our own script averages over energy, so counts and shares are approximate.", "A shell's centre is the mean energy of the middle 80% of its filled states, over all its element's atoms, and its marks are the means around their 10% and 90% points. Its count includes its share of the bonds, so a formally empty shell has one too.", "What a shell has below the lowest energy that is counted, as in the 2s bands of N, O and F, is left out, so its count can be short.", "Energies are from the valence-band top, and states are counted down to −12 eV, or −17 for Rb 4p. A shell may have gaps between its marks, so its centre is a mean and needn't be a level. Weight in a distant band can pull a mark far out, and the centre too.", "The U lowers the filled states of the shell that it acts on and raises the empty ones, so these figures depend on its size.", "The shares of the highest filled and the lowest empty state are means over any states that are degenerate with them. Those within 0.3 eV can differ, since a flatter band nearby can outweigh that state.", "These states are calculated without spin–orbit coupling, which would split Rb 4p.", "The remaining notes are on the crystal's structure and ground state.", "In our tests on oxides of divalent Mn or Ni, the gap in r²SCAN with a U was mostly too narrow, by up to 1.8 eV.", "r²SCAN+U can choose the wrong magnetic order, or give one to a crystal that really has none."], "caution": "Some of these results are doubtful; see the notes after them.", "structure": {"cell": {"a": 15.507, "b": 6.693, "c": 5.851, "beta": 101.83}, "sites": [["Rb", "8f", 0.1156, 0.1251, 0.4953], ["Mn", "4e", 0, 0.5195, 0.25], ["Mn", "8f", 0.1936, 0.3856, 0.0825], ["O", "8f", 0.0614, 0.3297, 0.0419], ["O", "8f", 0.2412, 0.3746, 0.7815]], "relaxed_in": "r²SCAN+U (U = 1.7 eV on Mn)", "starting_structure": "a calculated one from the Materials Project"}, "values": {"filled_shells": {"Rb 4p": {"electrons_per_atom": 5.9, "centre_eV": -11.44, "lower_mark_eV": -12.0, "upper_mark_eV": -11.1}, "Mn 3d": {"electrons_per_atom": 5.2, "centre_eV": -2.83, "lower_mark_eV": -4.9, "upper_mark_eV": -0.6}, "O 2p": {"electrons_per_atom": 5.3, "centre_eV": -3.25, "lower_mark_eV": -5.0, "upper_mark_eV": -0.8}}, "shares_within_0.3_eV_of_the_valence_band_top_percent": {"O 2p": 49, "Mn 3d": 47, "the rest": 5}, "shares_within_0.3_eV_of_the_conduction_band_bottom_percent": {"O 2p": 6, "Mn 3d": 5, "the rest": 88}, "shares_of_the_highest_filled_state_percent": {"O 2p": 51, "Mn 3d": 46, "the rest": 3}, "shares_of_the_lowest_empty_state_percent": {"Mn 3d": 5, "O 2p": 4, "the rest": 91}}, "ground_state": {"method": "r²SCAN+U", "program": "our DFT code", "energy_above_hull_meV_per_atom": 0, "magnetic_order": "antiferromagnetic"}, "notes_on_the_results": {"notes": ["The highest energy at which Rb 4p holds most of the states is −10.95 eV, and the next band begins 5.50 eV above that.", "The rest of the states lies in shells that aren't named, such as most elements' outer s, or in no orbital, as between the atoms. At the conduction-band bottom it is so large that the named shells are a poor description. Most metals' empty p shells aren't projected on, so their neighbours' counts and shares take in part of that weight.", "The remaining notes are on the crystal's structure and ground state.", "A non-collinear magnetic order, of which none was calculated, is likely to be lower."]}, "run_times": {"this_property": ["Our DFT code, r²SCAN+U single point with density of states (18 atoms, 80 k-points, 810-point k-mesh for the density of states, spin-polarised): 3.5 min on 16 vCPUs (AMD EPYC)."]}}